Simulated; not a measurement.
{"formula": "K3GaF6", "space_group": "R-3", "property": "band gap", "method": {"name": "HSE06, without phonons or spin–orbit coupling, but for the values that name the coupling", "program": "dft"}, "notes": ["Coordinates of k are in the reciprocal axes of the conventional cell."], "values": {"band_gap_eV": 8.45, "gap_type": "indirect", "valence_top_at": "zone-boundary point k = (0.5, 0, 0.5)", "conduction_bottom_at": "Γ", "least_direct_gap_eV": 8.55, "least_direct_gap_at": "Γ", "band_gap_with_spin_orbit_eV": 8.45}, "structure": {"cell": {"a": 6.229, "c": 14.44}, "sites": [["K", "3a", 0, 0, 0], ["K", "6c", 0, 0, 0.259], ["Ga", "3b", 0, 0, 0.5], ["F", "18f", 0.0606, 0.4516, 0.2426]], "relaxed_in": "r²SCAN", "starting_structure": "a calculated one from the Open Quantum Materials Database"}, "ground_state": {"method": "r²SCAN", "program": "dft", "energy_above_hull_meV_per_atom": 0, "band_gap_eV": 7.07, "magnetic_order": "none"}, "notes_on_the_results": {"notes": ["Spin–orbit coupling doesn't change the gap in r²SCAN on this structure, and so is taken not to change HSE06's."], "on_the_method": {"known_error": "In our tests on 19 halides to which it gave over 6 eV, HSE06 was 2 eV narrower than the measured gap on average."}}, "run_times": {"this_property": ["HSE06 single point with band energies (10 atoms, 3×3×3 k-mesh, bands at 3 k-points): 13 s on 16 vCPUs (Intel Xeon).", "r²SCAN+SOC single point with band energies (10 atoms, 4×4×4 k-mesh, with a search for the band edges over many further k-points): 8 s on 16 vCPUs (Intel Xeon).", "Together these used 5.6 vCPU-minutes.", "Of these, the runs added for a study of the band edges with spin–orbit coupling (methods run: r²SCAN+SOC) used 2.1 vCPU-minutes.", "A calculation may also rest on runs that weren't added for it."]}}